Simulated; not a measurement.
{"formula": "SrNiSi", "space_group": "Pnma", "property": "band gap", "method": {"name": "HSE06, without phonons or spin–orbit coupling", "program": "dft", "known_error": "In our tests HSE06 closed several narrow gaps, of up to 0.3 eV, and an optical one of 0.75 eV. A zero can also be false where the real crystal has a lower symmetry."}, "values": {"band_gap_eV": 0.0}, "structure": {"cell": {"a": 5.713, "b": 4.074, "c": 11.338}, "sites": [["Sr", "4c", 0.1172, 0.25, 0.146], ["Ni", "4c", 0.0991, 0.25, 0.4545], ["Si", "4c", 0.3732, 0.25, 0.8792]], "relaxed_in": "r²SCAN", "starting_structure": "a guess, made by putting other elements into another crystal's structure, and relaxing or resizing it with learned potentials"}, "ground_state": {"method": "r²SCAN", "program": "dft", "energy_above_hull_meV_per_atom": 13, "band_gap_eV": 0.0, "magnetic_order": "none"}, "notes_on_the_results": {"notes": ["The remaining notes are on the crystal's structure and ground state.", "The crystal lies 13 meV per atom above another structure of this formula, one built by analogy with a form of SrPdSi, in space group P2_13."]}, "run_times": {"this_property": ["HSE06 single point with band energies (12 atoms, 64 k-points, bands at 5 k-points): 51 s on 16 vCPUs (Intel Xeon)."]}}